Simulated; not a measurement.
{"fragment": "NH3", "formula": "H3N", "covered_by": "F*, 14 in the cell, or 13.6 a nm²", "face": "Ir(111)", "about": "Part of a network of reactions for the thermal atomic layer deposition of Ir on itself. The slab was cut from the crystal at rev-vdW-DF2's lattice (a = 3.859 Å), and is 11.1 Å thick, with its lowest 67% of atoms held. In rev-vdW-DF2's tests of this slab with Cl, CO and an adatom, a finer k-mesh than the energies' moved an energy of adsorption by up to 0.02 eV (1.0%), a wider cell (where the site was the same) by 0.05 eV (2.3%), and more held layers by 0.06 eV (2.9%), where the percentages are of those energies' mean size.", "method": "Plane-wave PAW DFT in our DFT code. rev-vdW-DF2 made the structures and vibrations, from starts that learned potentials proposed, and r²SCAN+rVV10, optB88-vdW and RPBE are single points on those structures. optB88-vdW is close kin to rev-vdW-DF2, so their agreement shows little. RPBE has no dispersion, so it binds large fragments too weakly, to the slab and to each other. A star marks what is adsorbed. Energies are electronic, with no zero-point energy unless they say so. PET-MAD ran with D3 dispersion. The slab is Ir96, with its lowest 64 atoms held, in a cell of 1.03 nm² by 27.5 Å, with a dipole correction. Its k-mesh is 2×2 shifted for structures and 3×3 shifted for energies, which are extrapolated from a Gaussian smearing of 0.2 eV. Each energy had a search for lower electronic states. rev-vdW-DF2's also tested for a magnet, and the other methods have spin only where it found one. In a bond or a structure the slab's atoms are marked (s) and the layer's (l), and z is from the slab's highest atom under the layer alone. Atoms count as bonded within 1.22 times the sum of their covalent radii plus 0.1 Å, and hollows of different stacking aren't told apart. Wavenumbers are with the slab held still, so by the reduced mass the stretch of a bond to one of its atoms is too low, by up to about half where that atom is much the lighter. The layer is held still too, so the stretch of a heavy atom's bond to one of its light atoms can be several times too low. The layer's copies are spectators, and whatever the equation names is added to them. Every structure has that same count, which stay whole on the slab but are arranged anew, and its energy is taken against the layer alone, as its own search arranged it, which needn't be the lowest way. What is added can squeeze the spectators into the rest of a small cell, which can cost more than on a wide face at this coverage. Only a metal atom that is added, bare or in a complex, may bond to spectators, and not if one of its ligands is their like. Any other bond to one counts as another species, and so as another step. Whether such a layer would form, or last at a process's temperature, isn't tested here.", "the_layer_alone_in_rev-vdW-DF2": {"copies_by_their_bonds": {"F to 1 Ir": 14}}, "known_errors": ["Against 9 binding energies of H, O and small molecules on Ru, Rh and Ir, derived from measurements, the mean absolute error was 0.33 eV (29% of the mean size) in rev-vdW-DF2, 0.49 (43%) in r²SCAN+rVV10, 0.33 (29%) in optB88-vdW and 0.29 (25%) in RPBE. In rev-vdW-DF2, all of them were too strong. RPBE's error is mostly that of NH₃ and two alkanes, which it binds too weakly or not at all. In rev-vdW-DF2, 7 differences between them of over 0.2 eV (0.61 on average) were 25% off, and 100% had the right sign. So rev-vdW-DF2 missed our pass mark (0.2 eV and 25%, with differences under 50% off and 85% right in sign). Trends between faces are barely tested. No measured case had a halogen, a precursor or a large ligand, or was on Mo or a compound.", "That check is of clean faces. Among spectators only two values were checked, water's binding among O on Ru and CO's barrier to burning among O on Rh (with 0.44 of a layer, against the measured 0.5), and the mean absolute error was 0.18 eV (20% of the mean size) in rev-vdW-DF2, 0.33 (37%) in r²SCAN+rVV10, 0.18 (21%) in optB88-vdW and 0.27 (30%) in RPBE. These are too few for a pass.", "A lower arrangement may exist. A fragment that is no step's reactant has seldom had such a start.", "Of 161 random states and tops on covered faces, a search twice as long from another seed found one lower by over 0.1 eV for 29 (18%), by 1.12 eV at most, and only a higher one for 25. It found one for 1 of the 2 that had none.", "In 14 random cases with no spin in the narrower cells, VASP's r²SCAN+rVV10 gave the saddles' heights over their two ends within 0.008 eV of this program's on average (1.0% of their mean size), and 0.04 eV at worst."], "search": "The learned potential PET-MAD relaxed 72 starts, and then 32 changes to the lowest. Another learned potential relaxed the lowest again. DFT relaxed 3 of the proposed structures.", "reaction": "NH3(g) → NH3*", "its_energy_eV": {"covered": {"rev-vdW-DF2": -3.06, "r²SCAN+rVV10": -3.42, "optB88-vdW": -3.07, "RPBE": -2.16, "range": "1.26 eV, 43% of their mean size (0.36 eV without RPBE)", "signs": "agree"}, "clean": {"rev-vdW-DF2": -1.3, "r²SCAN+rVV10": -1.48, "optB88-vdW": -1.28, "RPBE": -0.74}}, "rise_from_the_clean_face_eV": {"rev-vdW-DF2": -1.76, "r²SCAN+rVV10": -1.94, "optB88-vdW": -1.8, "RPBE": -1.43, "range": "0.51 eV, 29% of their mean size (0.18 eV without RPBE)", "signs": "agree"}, "in_rev-vdW-DF2": {"bonded": "N to 1 Ir", "bonded_on_the_clean_face": "N to 1 Ir", "bonds_to_the_slab_Å": {"N1–Ir(s)": [2.09]}, "own_bonds_Å": {"N1–H2": 1.03, "N1–H3": 1.03, "N1–H4": 1.03}, "bader_charge_e": 0.42, "bader_charges_e": {"N1": -1.0, "H2": 0.47, "H3": 0.47, "H4": 0.47}, "work_function_eV": {"the_layer_alone": 8.56, "with_it": 7.86}, "wavenumbers_cm-1": "255 271 273 476 900 901 1310 1544 1545 3181 3279 3281", "to_the_nearest_spectators_Å": ["H4–F(l) 1.84", "H2–F(l) 1.85", "H3–F(l) 1.85"], "structure_Å": "N1 0.00 0.00 2.10; H2 0.47 0.86 2.44; H3 -0.98 -0.02 2.44; H4 0.51 -0.84 2.44; Ir(s) 0.00 0.00 0.02; F(l) 1.38 -2.37 1.91; F(l) 1.38 2.38 1.91; F(l) -2.76 -0.04 1.92"}, "run_times": ["a search for a fragment's layers with the learned potential PET-MAD (118 atoms): 2,085 s on 16 vCPUs (AMD EPYC).", "anneals by molecular dynamics, and relaxations with a learned potential, and not DFT (110 atoms): 94 s on one shared H100.", "relaxations with a learned potential, and not DFT, 2 runs (110 to 114 atoms): 1 s each on one shared H100.", "rev-vdW-DF2 relaxation of a slab in our DFT code, 7 runs (110 to 114 atoms): 66 to 352 s each on 16 vCPUs (AMD EPYC, Intel Xeon).", "rev-vdW-DF2 single point on a slab in our DFT code, with a search for lower electronic states, 3 runs (110 to 114 atoms): 64 to 1,637 s each on 16 vCPUs (AMD EPYC, Intel Xeon).", "a search for a fragment's poses with the learned potential PET-MAD (100 atoms): 77 s on 16 vCPUs (AMD EPYC).", "a search for a fragment's poses among spectators with the learned potential PET-MAD (114 atoms): 273 s on 16 vCPUs (Intel Xeon).", "r²SCAN+rVV10 single point on a slab in our DFT code, with a search for lower electronic states, 2 runs (110 to 114 atoms): 309 to 373 s each on 16 vCPUs (AMD EPYC, Intel Xeon).", "optB88-vdW single point on a slab in our DFT code, with a search for lower electronic states, 2 runs (110 to 114 atoms): 61 to 96 s each on 16 vCPUs (AMD EPYC).", "RPBE single point on a slab in our DFT code, with a search for lower electronic states, 2 runs (110 to 114 atoms): 54 to 148 s each on 16 vCPUs (AMD EPYC, Intel Xeon).", "rev-vdW-DF2 force constants of an adsorbate by finite differences in our DFT code (114 atoms): 551 s on 16 vCPUs (AMD EPYC)."]}